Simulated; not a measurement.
{"formula": "LaAg6In6", "space_group": "Immm", "property": "optical response and colour of a metal", "method": {"name": "r²SCAN", "program": "dft", "known_error": "In our tests on 21 metals, its reflectance near 633 nm missed the measured one by 4 percentage points in the median, but by 19 to 28 in copper, TiN and AuAl₂, and in an earlier test by 38 in VN."}, "notes": ["The spectrum is that of independent particles, without local fields or spin–orbit coupling. The free electrons' damping isn't calculated, but taken as 0.1 eV. The transitions between bands are smeared by 0.1 eV, and their lifetimes, which would smooth peaks and dips, are left out.", "A reflectance is a flat surface's at normal incidence, and the colour is that of its mirror reflection in daylight. They and ε are means over polarisations. The film is free-standing and has that mean ε, and the sunlight is AM1.5G. The sphere is far smaller than the wavelength, and a value for a range is a mean over photon energy.", "r²SCAN puts the filled d bands of Ag too high, so any transitions from them begin too low, in a true metal by some tenths of an eV. r²SCAN misplaces the f levels of La, so the transitions from or to them are unreliable.", "The lowest plasmon is taken as the first energy at which ε₁ rises through zero with an ε₂ under 2, or under 5 if that zero is sharp. The strongest peak of energy loss can lie far higher. Over 8 eV ε₁ often grazes zero, so the plasmon can be many eV wide, and another zero could have counted. Its energy hasn't been tested against measurement."], "structure": {"cell": {"a": 5.801, "b": 9.691, "c": 9.841}, "sites": [["La", "2a", 0, 0, 0], ["Ag", "4h", 0, 0.2696, 0.5], ["Ag", "8k", 0.25, 0.25, 0.25], ["In", "4g", 0, 0.3463, 0], ["In", "4i", 0, 0, 0.3469], ["In", "4j", 0.5, 0, 0.1929]], "relaxed_in": "r²SCAN", "starting_structure": "a calculated one from the Alexandria database"}, "values": {"unscreened_plasma_energy_of_free_electrons_eV": 4.93, "least_unscreened_plasma_energy_over_polarisations_eV": 4.58, "polarisation_of_plasmon_and_onset": "along a", "lowest_plasmon_eV": 10.19, "interband_onset_eV": null, "reflectance_percent": {"450 nm": 65, "550 nm": 66, "633 nm": 71, "650 nm": 71}, "permittivity_at_633_nm": {"ε1": -16, "ε2": 24}, "interband_ε2": {"0.5 eV": 61, "0.75 eV": 46, "1 eV": 45, "1.25 eV": 44, "1.5 eV": 41, "2 eV": 22, "3 eV": 13, "5 eV": 3.7}, "plasmonic_quality_−ε1/ε2_at_633_nm": 0.66, "colour_CIELAB": {"L*": 86, "a*": 3, "b*": 2, "C*": 4}, "sunlight_absorbed_by_an_opaque_piece_percent": 31, "daylight_through_a_10_nm_film_percent": 20, "width_of_hyperbolic_range_eV": 0.0, "absorption_of_a_small_sphere_in_water_um2_per_um3": {"400 to 700 nm": 14, "700 to 1350 nm": 3.3}, "mean_interband_ε2_from_800_to_2500_nm": 45}, "ground_state": {"method": "r²SCAN", "program": "dft", "energy_above_hull_meV_per_atom": 0, "magnetic_order": "none"}, "notes_on_the_results": {"notes": ["The free electrons' plasma energy is 4.93 eV (5.4 along a, 4.6 along b and 4.7 along c). The plasmon is given for light polarised along a, where the crystal conducts best. With the transitions between bands, the lowest plasmon lies at 10.19 eV, where that polarisation's ε₁ rises through zero and ε₂, with the free electrons' part, is 1.2.", "For light polarised along a, the ε₂ of the transitions between bands is already over 1 at 0.3 eV, the lowest energy that is looked at, so no onset is given. A clear window, in which it stays under 1 just above the plasmon, is looked for only where the plasmon lies under 5 eV.", "At 633 nm, depending on the polarisation, it reflects 73% along a, 70% along b and 70% along c, a contrast of 4 points by the unrounded values.", "The absorption of a small sphere of it in water has no strong, clear peak between 0.5 and 5 eV, but rises to 142 μm² per μm³ by 5 eV. The sphere's plasmon needs ε₁ near −3.5 and a small ε₂.", "From 0.94 eV to 1.48 eV, ε₁ is negative for one polarisation and positive for another. But to count as hyperbolic it has to be larger in size than ε₂ in both, and no such range is 0.05 eV wide. Within that stretch it comes nearest at 1.08 eV, where ε is −15 + 46i along a, 2.8 + 43i along b and −9.8 + 50i along c."]}, "run_times": {"this_property": ["r²SCAN single point with independent-particle optics (13 atoms, 256 k-points, 128-point k-mesh for the optics, 195 bands, k·p interpolation between the k-points): 3.7 min on 4 vCPUs (AMD EPYC)."]}}